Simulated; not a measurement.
{"material": "amorphous SiO₂/largely crystalline HfO₂ with an oxide layer of 75% Li and 25% Eu", "family": "dipole layers between amorphous silica and largely crystalline hafnia", "design": {"dopant": "Li", "codopant": "Eu", "share": 25}, "added_cations_1e14_per_cm2": {"Eu": 1.81, "Li": 5.44}, "method": "Learned potentials made this structure. NEP89 quenched the two films, and PET-MAD relaxed them, and then, with every mass set to 25 u, melted the middle of the stack at 5000 K, held it at 3200 K for 4.5 ps, cooled it to 1400 K in 9 ps and then to 100 K, and relaxed it. r²SCAN in VASP at 420 eV (PAW, Γ point, dipole correction) then relaxed it for up to 12 steps, towards 0.12 eV/Å. Atoms tagged 0 stayed where the potentials put them, and those tagged 2 moved as one body. A threshold shift is the vacuum step of a blank, which is the same stack with a layer of HfO₂, less this stack's. The learned potential is poor for open 4f shells, so it melted Y in place of Eu, and only the DFT relaxation tells the two apart. There Eu is trivalent, with its 4f electrons held in the core, so their levels are left out of the gap. Our DFT code has no PAW file of Eu, Gd or Yb with 4f in the core, so VASP calculated these cells. The undoped ones are our DFT code's.", "check_against_measurements": "This method missed its check: for six elements, differences between mean shifts were 0.32 V off, where 0.25 was allowed and predicting no change gives 0.44. That supports a large change's direction, and not its size. The other quantities are unchecked. No measured shift was compared for Eu. No measured shift was compared for Li.", "limits": "There is no silicon channel, gate metal or fixed charge, and the layer was put at the interface by hand. The potentials have no explicit long-range electrostatics. PET-MAD's energies favour large dipoles more than r²SCAN's do, so it probably exaggerates differences between layers. The slab's free faces can set its gap. The melt's height is fixed by an assumed volume for each oxide, which the added thickness mostly repeats.", "note": "This is one small glass. Its step scatters from glass to glass by 0.6 to 1.2 V, depending on the layer, so only the mean of many is a prediction. A state's shares are of its weight inside VASP's PAW spheres, and another division would give other shares.", "zero_of_the_shifts": "The blank only adds HfO₂ to HfO₂, which should shift nothing, yet its vacuum step lies 0.26 ± 0.05 V from that of the stack with no layer, for an unknown cause. So the zero of these shifts is unsure by about that much, and those from the blank were mostly more negative than the measured ones.", "threshold_shift_of_all_cells_V": {"mean": -0.708, "standard_error": 0.075, "cells": 128, "mean_from_the_stack_with_no_layer": -0.443}, "r2SCAN": {"vacuum_step_hafnia_less_silica_eV": -1.68, "slab_gap_eV": 3.907, "highest_filled_state_shares": {"O": 0.73, "Si": 0.0, "Hf": 0.0, "Li": 0.03, "Eu": 0.24}, "lowest_empty_state_shares": {"O": 0.15, "Si": 0.0, "Hf": 0.85, "Li": 0.0, "Eu": 0.0}, "threshold_shift_V": 0.385, "largest_force_left_eV_per_angstrom": 0.088, "dopants": {"Eu": {"effective_coordination_number": 4.56, "oxygen_bond_angstrom": 2.246, "share_of_its_oxygens_on_Si": 0.88, "share_of_its_oxygens_on_Hf": 0.0}, "Li": {"effective_coordination_number": 2.73, "oxygen_bond_angstrom": 1.932, "share_of_its_oxygens_on_Si": 0.54, "share_of_its_oxygens_on_Hf": 0.54}}, "Si_O_Si_bridges": 42, "oxygens_on_one_Si": 12, "O_O_bonds": 0}, "structure_from_the_learned_potentials": {"cell_angstrom": [10.5, 10.5, 28.0], "elements": "O O Si O O O O Si O O O Si O O O Si O Si Si O O O O O O O Si O Si Si O O O Si O O Si O Si O Si O O O O Si O O Si O Si O O O O Si O O Si O O Si Si O O Si Si O Si Si O O O O Hf O O O O O O O O O Hf Hf O Hf Hf O O Hf O Hf O O O Hf O Hf Hf O O O O O O Hf Hf O O O Hf Hf O O Hf O Hf O O Hf O O O Hf O O O O Hf Hf O Hf O O O Hf O O O O Hf Hf O O Li O Eu Li Li O O Li Li Li Eu O", "tags": "10001001100001100100101100100110101011111001100111110011100001001111001122121112221222121112211211212121222122111212121122221221111222112111212111111111111111", "positions_angstrom": [[6.562, 9.295, 9.902], [10.329, 9.98, 5.517], [3.38, 1.358, 6.22], [6.757, 5.049, 8.414], [0.496, 9.232, 10.137], [6.169, 8.656, 5.717], [4.841, 9.188, 7.899], [4.601, 8.454, 12.065], [4.969, 4.404, 13.142], [3.032, 5.545, 5.292], [8.821, 7.913, 5.593], [7.364, 7.682, 6.26], [7.902, 3.769, 6.445], [8.693, 7.934, 10.336], [2.943, 2.058, 10.466], [0.332, 0.782, 6.335], [10.494, 8.426, 7.625], [4.038, 2.096, 9.285], [10.331, 9.633, 8.714], [9.469, 2.91, 8.441], [9.32, 4.687, 10.769], [4.723, 3.605, 9.041], [5.638, 5.28, 10.734], [5.073, 0.83, 9.629], [10.488, 4.592, 6.737], [1.016, 7.548, 5.326], [10.124, 3.612, 9.791], [3.54, 8.05, 5.954], [9.413, 3.357, 6.88], [5.859, 5.549, 12.292], [1.62, 2.174, 13.088], [0.295, 0.471, 7.939], [10.32, 2.278, 10.672], [10.304, 8.426, 5.995], [5.515, 7.14, 12.441], [1.853, 0.997, 5.9], [9.743, 8.832, 11.231], [7.438, 5.422, 12.681], [2.224, 8.514, 13.79], [4.821, 1.672, 13.904], [5.874, 0.35, 13.818], [9.912, 2.078, 6.013], [6.963, 6.157, 5.957], [7.012, 3.036, 10.293], [0.863, 4.533, 9.215], [3.625, 4.202, 6.058], [1.872, 6.428, 7.457], [4.223, 8.874, 10.511], [7.822, 8.661, 9.181], [5.19, 9.786, 12.766], [6.12, 4.18, 9.642], [1.387, 7.073, 14.048], [3.558, 1.579, 7.827], [3.666, 2.724, 5.368], [6.195, 10.021, 15.181], [5.081, 9.724, 9.423], [7.212, 1.005, 13.25], [4.324, 0.111, 5.753], [2.386, 6.914, 5.974], [5.187, 4.408, 6.426], [7.48, 7.823, 7.86], [8.847, 4.658, 12.341], [4.714, 9.126, 6.298], [2.556, 3.998, 7.282], [9.542, 7.53, 15.005], [10.31, 6.97, 13.7], [4.928, 3.254, 14.382], [10.142, 7.797, 12.352], [6.7, 4.818, 6.803], [1.29, 4.928, 7.693], [8.815, 3.142, 12.832], [8.742, 9.964, 8.848], [6.405, 5.89, 22.644], [1.155, 8.644, 20.883], [3.156, 3.691, 17.256], [1.147, 5.916, 20.692], [3.586, 3.492, 15.272], [4.972, 2.603, 17.796], [4.701, 5.089, 17.082], [4.659, 8.646, 20.871], [4.658, 0.67, 20.686], [6.406, 0.64, 22.639], [4.386, 10.229, 17.035], [2.903, 5.891, 22.638], [9.908, 9.764, 21.181], [8.154, 1.926, 22.276], [2.886, 4.737, 19.027], [8.154, 7.175, 22.273], [1.095, 0.573, 18.57], [8.173, 5.048, 16.934], [6.326, 3.446, 15.195], [4.655, 1.928, 22.27], [4.654, 3.394, 20.881], [4.417, 0.869, 18.57], [6.427, 7.479, 19.017], [9.905, 8.328, 22.708], [3.164, 8.012, 12.592], [8.368, 0.767, 18.526], [6.403, 8.331, 22.695], [4.749, 6.415, 18.626], [4.655, 7.18, 22.265], [9.92, 5.426, 13.352], [6.403, 3.081, 22.705], [8.436, 10.081, 16.953], [1.151, 3.391, 20.88], [9.902, 5.886, 22.644], [8.161, 8.64, 20.883], [9.852, 8.488, 16.862], [9.9, 4.51, 21.173], [9.902, 3.079, 22.701], [4.805, 7.774, 17.039], [9.924, 4.824, 19.018], [8.052, 6.358, 18.604], [2.902, 4.512, 21.173], [10.164, 1.946, 18.331], [2.908, 8.33, 22.694], [2.907, 8.683, 17.144], [9.908, 0.638, 22.652], [9.713, 3.576, 17.2], [2.892, 7.282, 18.718], [2.903, 3.08, 22.7], [2.908, 9.763, 21.17], [8.161, 0.665, 20.695], [4.656, 5.915, 20.688], [9.901, 9.979, 19.105], [1.153, 1.927, 22.272], [2.91, 0.639, 22.637], [9.779, 2.913, 15.45], [7.828, 2.514, 17.677], [6.4, 10.432, 18.739], [6.425, 3.872, 17.181], [6.405, 4.512, 21.175], [8.152, 3.387, 20.881], [1.152, 7.177, 22.272], [2.573, 1.901, 18.049], [6.463, 4.871, 19.017], [8.152, 5.915, 20.692], [1.151, 6.062, 18.529], [7.818, 7.658, 16.9], [2.85, 9.984, 19.05], [1.151, 0.668, 20.692], [1.023, 9.872, 16.967], [6.412, 9.763, 21.17], [6.331, 9.152, 16.953], [1.231, 7.308, 16.844], [3.004, 8.754, 15.16], [1.939, 0.882, 14.386], [9.416, 10.296, 11.745], [8.149, 1.581, 11.406], [2.997, 3.037, 12.149], [0.126, 3.044, 13.812], [9.87, 7.326, 18.51], [1.23, 4.573, 16.986], [8.076, 6.396, 15.505], [8.106, 2.429, 14.467], [1.659, 5.981, 15.575], [1.276, 0.863, 11.562], [1.458, 9.844, 13.323]]}, "structure_after_r2SCAN": {"cell_angstrom": [10.5, 10.5, 28.0], "elements": "O O Si O O O O Si O O O Si O O O Si O Si Si O O O O O O O Si O Si Si O O O Si O O Si O Si O Si O O O O Si O O Si O Si O O O O Si O O Si O O Si Si O O Si Si O Si Si O O O O Hf O O O O O O O O O Hf Hf O Hf Hf O O Hf O Hf O O O Hf O Hf Hf O O O O O O Hf Hf O O O Hf Hf O O Hf O Hf O O Hf O O O Hf O O O O Hf Hf O Hf O O O Hf O O O O Hf Hf O O Li O Eu Li Li O O Li Li Li Eu O", "tags": "10001001100001100100101100100110101011111001100111110011100001001111001122121112221222121112211211212121222122111212121122221221111222112111212111111111111111", "positions_angstrom": [[6.565, 9.285, 9.904], [10.329, 9.98, 5.517], [3.38, 1.358, 6.22], [6.757, 5.049, 8.414], [0.503, 9.228, 10.127], [6.169, 8.656, 5.717], [4.841, 9.188, 7.899], [4.626, 8.521, 12.097], [4.96, 4.433, 13.142], [3.032, 5.545, 5.292], [8.821, 7.913, 5.593], [7.364, 7.682, 6.26], [7.902, 3.769, 6.445], [8.702, 7.931, 10.341], [2.976, 2.098, 10.461], [0.332, 0.782, 6.335], [10.494, 8.426, 7.625], [4.058, 2.103, 9.272], [10.331, 9.633, 8.714], [9.469, 2.91, 8.441], [9.333, 4.738, 10.78], [4.723, 3.605, 9.041], [5.563, 5.337, 10.722], [5.101, 0.842, 9.605], [10.488, 4.592, 6.737], [1.016, 7.548, 5.326], [10.107, 3.642, 9.792], [3.54, 8.05, 5.954], [9.413, 3.357, 6.88], [5.836, 5.59, 12.278], [1.682, 2.316, 13.087], [0.295, 0.471, 7.939], [10.309, 2.324, 10.689], [10.304, 8.426, 5.995], [5.524, 7.188, 12.444], [1.853, 0.997, 5.9], [9.759, 8.844, 11.217], [7.416, 5.439, 12.634], [2.244, 8.616, 13.837], [4.794, 1.717, 14.01], [5.876, 0.413, 13.893], [9.912, 2.078, 6.013], [6.963, 6.157, 5.957], [6.989, 3.128, 10.35], [0.858, 4.542, 9.213], [3.625, 4.202, 6.058], [1.872, 6.428, 7.457], [4.23, 8.932, 10.544], [7.826, 8.653, 9.183], [5.235, 9.856, 12.797], [6.088, 4.231, 9.652], [1.405, 7.172, 14.084], [3.558, 1.579, 7.827], [3.666, 2.724, 5.368], [6.192, 10.073, 15.244], [5.091, 9.732, 9.42], [7.203, 1.124, 13.36], [4.324, 0.111, 5.753], [2.386, 6.914, 5.974], [5.187, 4.408, 6.426], [7.48, 7.823, 7.86], [8.855, 4.714, 12.353], [4.714, 9.126, 6.298], [2.556, 3.998, 7.282], [9.566, 7.692, 14.997], [10.33, 7.066, 13.714], [4.91, 3.326, 14.424], [10.222, 7.84, 12.334], [6.7, 4.818, 6.803], [1.29, 4.928, 7.693], [8.86, 3.203, 12.866], [8.741, 9.956, 8.842], [6.408, 6.203, 22.647], [1.158, 8.957, 20.886], [3.162, 3.903, 17.29], [1.15, 6.229, 20.695], [3.583, 3.602, 15.328], [4.973, 2.856, 17.882], [4.702, 5.301, 17.083], [4.662, 8.959, 20.875], [4.66, 0.984, 20.69], [6.408, 0.953, 22.642], [4.403, 10.429, 17.073], [2.906, 6.204, 22.641], [9.911, 10.077, 21.184], [8.156, 2.24, 22.279], [2.908, 5.0, 19.042], [8.157, 7.489, 22.277], [1.096, 0.812, 18.579], [8.151, 5.268, 16.944], [6.296, 3.554, 15.252], [4.658, 2.242, 22.273], [4.657, 3.707, 20.884], [4.419, 1.097, 18.578], [6.429, 7.748, 18.96], [9.908, 8.642, 22.711], [3.194, 8.101, 12.654], [8.375, 1.006, 18.538], [6.406, 8.644, 22.698], [4.738, 6.636, 18.619], [4.658, 7.494, 22.268], [9.884, 5.534, 13.38], [6.406, 3.394, 22.708], [8.437, 10.279, 17.01], [1.154, 3.704, 20.884], [9.905, 6.2, 22.647], [8.164, 8.954, 20.886], [9.86, 8.693, 16.844], [9.903, 4.824, 21.177], [9.904, 3.392, 22.704], [4.784, 7.974, 17.064], [9.914, 5.092, 19.033], [8.055, 6.6, 18.596], [2.904, 4.825, 21.177], [10.168, 2.17, 18.312], [2.911, 8.643, 22.698], [2.909, 8.908, 17.17], [9.911, 0.951, 22.656], [9.698, 3.811, 17.228], [2.885, 7.524, 18.73], [2.905, 3.393, 22.704], [2.911, 10.076, 21.173], [8.163, 0.978, 20.699], [4.659, 6.229, 20.691], [9.912, 10.258, 19.144], [1.156, 2.24, 22.276], [2.912, 0.952, 22.64], [9.77, 3.117, 15.505], [7.824, 2.761, 17.739], [6.403, 10.671, 18.786], [6.42, 4.086, 17.204], [6.408, 4.825, 21.178], [8.154, 3.7, 20.884], [1.155, 7.491, 22.275], [2.583, 2.115, 18.036], [6.457, 5.144, 19.024], [8.155, 6.228, 20.695], [1.15, 6.308, 18.537], [7.851, 7.863, 16.892], [2.849, 10.244, 19.075], [1.153, 0.982, 20.695], [1.023, 10.079, 17.006], [6.414, 10.076, 21.173], [6.338, 9.311, 17.057], [1.222, 7.522, 16.862], [3.016, 8.891, 15.205], [2.199, 1.033, 14.34], [9.403, 10.292, 11.744], [8.116, 1.604, 11.433], [2.962, 3.227, 12.05], [0.149, 3.115, 13.86], [9.866, 7.576, 18.509], [1.238, 4.792, 17.037], [8.068, 6.607, 15.511], [8.108, 2.563, 14.516], [1.662, 6.154, 15.636], [1.304, 0.925, 11.57], [1.495, 9.954, 13.373]]}, "run_times": ["melt and quench of 2 cells with the learned potential PET-MAD, 64 runs (158 atoms): 2,385 to 8,023 s each on 4 vCPUs (AMD EPYC, Intel Xeon).", "r²SCAN relaxation in VASP, 128 runs (158 atoms): 841 to 3,343 s each on 16 vCPUs (AMD EPYC, Intel Xeon).", "HSE06 single point in VASP, 4 runs (158 atoms): 1,158 to 1,667 s each on 16 vCPUs (AMD EPYC, Intel Xeon)."]}